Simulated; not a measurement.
{"material": "amorphous Si₀.₈Ga₀.₂O₁.₉ on monolayer WS₂", "family": "amorphous insulators on monolayer channels", "design": {"channel": "WS2", "host": "Si", "guest": "Ga", "share": 0.2, "nitrogen": 0}, "what": "one periodic stack of amorphous Si₀.₈Ga₀.₂O₁.₉ and monolayer WS₂, with two interfaces", "formula": "Ga8W12H8O80S24Si32", "method": "A stack is periodic, with one perfect trigonal prismatic sheet of 12 formula units between the two faces of a film of the insulator. The film was melted and quenched alone by the learned potential PET-MAD, with every mass set to 25 u, and four hydrogens on each face, which extra anions balance (two H₂O in an oxide). Restraints kept it within 21 Å, the anions apart, and each hydrogen on an anion near its face. That potential, with D3's dispersion, laid the sheet on the film and set the stack's height. Then r²SCAN+rVV10 relaxed its atoms for up to about eight steps at Γ, and r²SCAN at one other k-point lined up the sheet and the film's middle by the potentials at their atoms. The insulator's edges are medians over 6 cells of the glass alone, which PET-MAD quenched and r²SCAN relaxed. They are from PBE0 with 1/ε∞ of exact exchange, in one snapshot of PET-MAD's zero-point and 300 K vibrations. The sheet is cut from the 2H crystal, as r²SCAN+rVV10 relaxes that. Its edges are the free sheet's in HSE06, each moved as spin–orbit coupling moves r²SCAN's. The code is our DFT code, but for the crystal, the spin–orbit shifts and the glass's ε∞, which are VASP's.", "check_against_measurements": {"summary": "This method failed its check, against 20 barriers for holes by photoemission on MoS₂ and WS₂ of one or more layers. A change of insulator was 1.31 eV off (root mean square), where 0.5 was allowed and predicting no change gives 1.28. The values were 1.0 eV off, and the worst, one each of TiO₂ and ZnO, 2.5 eV. Three changes of channel on silica were 0.95 eV off, against 0.57. Six conduction edges by internal photoemission were from 0.4 eV too low to 1.4 eV too high. These figures are from before hydrogen was tethered to the anions in the melt. The channel's gap, which the barrier for electrons subtracts, is unchecked, as are the density, the permittivity and the bonds.", "properties": {}}, "caveats": ["The barriers rest on the dipoles of the film's faces, which the potential and the assumed amount of hydrogen set, and the standard errors leave that out. The potential feels no long-range field, and nothing keeps a film unpolarised. So a stack's barriers are for the film's middle, between faces whose own can differ by 2 eV. An insulator that is grown on a sheet may meet it quite differently, and its screening of the sheet's gap isn't included.", "A stack has a gap if r²SCAN gives it over 0.3 eV at its one k-point. The others are averaged in, and the mean is unsound if they are the majority.", "By our own rule, a cell is partly crystallised if its cations' strongest Bragg peak is over half a perfect crystal's. Glassy ones have 0.15 to 0.4 of it, and some lie between.", "The hybrid's gaps of these glasses can miss those of real films by about 2 eV either way. Silica's is 9.9 eV against a measured 8.9 (Afanas'ev and Stesmans, 2000).", "The quick quench leaves defects in some films, such as molecules of water, or silicon with under four anions."], "against_photoemission": "This very pair wasn't compared. In the check's SiO₂ on monolayer WS₂, the barrier for holes is 0.97 eV above one group's measured value. In the check's SiO₂ on multilayer WS₂, the insulator's conduction edge over the channel's valence edge is 0.59 eV above one group's measured value, and the barrier for holes is 0.85 eV above one group's measured value. This design may miss by another amount.", "this_stack": {"electron_barrier_ev": 2.12, "hole_barrier_ev": 4.01, "r2scan_gap_at_one_k_point_ev": 2.493}, "mean_of_all_stacks": {"electron_barrier_ev": 1.771, "hole_barrier_ev": 4.358, "percent_with_a_gap": 93.75}, "partly_crystallised": false, "strongest_bragg_peak_of_the_cations": 0.222, "closest_pair_across_without_hydrogen": {"atoms": "S–O", "angstrom": 2.95}, "hydrogens_on_no_anion": 0, "oxygens_with_two_or_more_hydrogens": 1, "silicons_with_under_four_anions": 0, "quench_ps": 13.8, "structure_from_learned_potential": {"lattice_angstrom": [[10.97, 0.0, 0.0], [-5.485, 9.5, 0.0], [0.0, 0.0, 27.374]], "sites_fractional": [["W", 0.1592, 0.6556, 0.0553], ["S", 0.8264, 0.3217, 0.9983], ["S", 0.8255, 0.323, 0.1122], ["W", 0.3271, 0.9893, 0.0557], ["S", 0.9931, 0.6557, 0.998], ["S", 0.9919, 0.6554, 0.1118], ["W", 0.1599, 0.1568, 0.0553], ["S", 0.8273, 0.8238, 0.9978], ["S", 0.8253, 0.8218, 0.1118], ["W", 0.3264, 0.4892, 0.0552], ["S", 0.9929, 0.1559, 0.9984], ["S", 0.9928, 0.1552, 0.1124], ["W", 0.4922, 0.8218, 0.0556], ["S", 0.1584, 0.4884, 0.9985], ["S", 0.1597, 0.4893, 0.1123], ["W", 0.492, 0.3226, 0.0547], ["S", 0.1606, 0.9888, 0.9993], ["S", 0.1593, 0.9896, 0.1118], ["W", 0.659, 0.6562, 0.0545], ["S", 0.3251, 0.322, 0.9978], ["S", 0.3267, 0.323, 0.112], ["W", 0.826, 0.9888, 0.0552], ["S", 0.492, 0.6562, 0.9979], ["S", 0.4934, 0.6557, 0.1122], ["W", 0.6593, 0.1558, 0.0553], ["S", 0.3259, 0.8225, 0.9985], ["S", 0.3253, 0.8223, 0.1125], ["W", 0.8259, 0.4889, 0.0548], ["S", 0.4928, 0.1553, 0.9982], ["S", 0.4932, 0.1575, 0.1122], ["W", 0.992, 0.8217, 0.0552], ["S", 0.6596, 0.4889, 0.9975], ["S", 0.6585, 0.4894, 0.111], ["W", 0.9925, 0.322, 0.0556], ["S", 0.6586, 0.9885, 0.9988], ["S", 0.6597, 0.9897, 0.1124], ["Si", 0.0481, 0.9836, 0.8441], ["O", 0.0971, 0.5676, 0.5135], ["Si", 0.6648, 0.3714, 0.5305], ["Si", 0.0762, 0.9378, 0.674], ["O", 0.406, 0.8256, 0.525], ["O", 0.9906, 0.3124, 0.855], ["O", 0.0146, 0.8359, 0.2023], ["O", 0.2055, 0.1127, 0.5399], ["O", 0.1167, 0.3433, 0.5088], ["Si", 0.1926, 0.0706, 0.4829], ["Ga", 0.4629, 0.301, 0.4323], ["O", 0.332, 0.5974, 0.4759], ["O", 0.828, 0.505, 0.5347], ["O", 0.2012, 0.836, 0.7945], ["O", 0.1285, 0.9483, 0.6183], ["Si", 0.049, 0.4501, 0.8188], ["O", 0.8948, 0.1787, 0.2908], ["Si", 0.3976, 0.5769, 0.6154], ["O", 0.6982, 0.2384, 0.5303], ["O", 0.3472, 0.3522, 0.4031], ["O", 0.1776, 0.7459, 0.3612], ["Si", 0.2126, 0.341, 0.3767], ["Si", 0.4264, 0.7701, 0.4726], ["Si", 0.2587, 0.0673, 0.5875], ["Si", 0.8753, 0.1446, 0.848], ["O", 0.9354, 0.0376, 0.838], ["O", 0.8191, 0.526, 0.3622], ["Si", 0.4824, 0.3449, 0.6258], ["O", 0.2687, 0.7751, 0.6098], ["O", 0.1597, 0.0493, 0.7994], ["O", 0.1304, 0.2135, 0.3369], ["O", 0.5892, 0.8246, 0.46], ["Ga", 0.0869, 0.0044, 0.2295], ["O", 0.2161, 0.5176, 0.8101], ["O", 0.1184, 0.048, 0.8968], ["Ga", 0.9935, 0.6719, 0.3534], ["O", 0.2392, 0.6182, 0.2723], ["O", 0.9959, 0.4359, 0.3147], ["O", 0.9463, 0.6584, 0.764], ["O", 0.5742, 0.292, 0.3787], ["O", 0.2475, 0.1566, 0.2141], ["O", 0.3377, 0.198, 0.6239], ["O", 0.8614, 0.1367, 0.4786], ["Si", 0.351, 0.6179, 0.3126], ["O", 0.4315, 0.998, 0.3583], ["O", 0.7826, 0.0989, 0.8979], ["O", 0.7546, 0.9231, 0.5554], ["O", 0.5771, 0.3699, 0.5777], ["O", 0.7547, 0.9465, 0.6498], ["Si", 0.3973, 0.8909, 0.5765], ["O", 0.0128, 0.0397, 0.6835], ["O", 0.5649, 0.339, 0.6741], ["Ga", 0.9291, 0.3349, 0.62], ["O", 0.7487, 0.7077, 0.2665], ["O", 0.1049, 0.8993, 0.478], ["O", 0.8718, 0.0108, 0.3644], ["Ga", 0.8898, 0.6962, 0.2396], ["O", 0.0153, 0.4877, 0.2173], ["Si", 0.1851, 0.636, 0.6436], ["O", 0.4754, 0.6089, 0.2838], ["O", 0.3364, 0.1279, 0.4547], ["O", 0.0804, 0.1137, 0.4615], ["O", 0.5473, 0.7172, 0.6059], ["Si", 0.6531, 0.8858, 0.6024], ["Si", 0.969, 0.7964, 0.4474], ["O", 0.9683, 0.1968, 0.6207], ["O", 0.656, 0.6869, 0.3578], ["Si", 0.6205, 0.6197, 0.3036], ["O", 0.7285, 0.3199, 0.2957], ["O", 0.0854, 0.3196, 0.4142], ["Si", 0.6809, 0.4018, 0.3369], ["O", 0.702, 0.2566, 0.7316], ["Si", 0.9012, 0.0846, 0.6652], ["O", 0.8367, 0.5048, 0.6872], ["Ga", 0.594, 0.1273, 0.385], ["O", 0.5934, 0.3838, 0.4808], ["O", 0.7795, 0.1341, 0.8009], ["O", 0.0078, 0.6607, 0.2823], ["O", 0.622, 0.1124, 0.4489], ["O", 0.8379, 0.8318, 0.454], ["O", 0.9532, 0.7764, 0.6811], ["O", 0.3034, 0.5935, 0.6584], ["O", 0.4141, 0.0882, 0.7775], ["O", 0.8772, 0.1651, 0.7109], ["O", 0.5944, 0.4587, 0.3054], ["O", 0.0565, 0.5125, 0.6131], ["Si", 0.3431, 0.8341, 0.3736], ["O", 0.0339, 0.5832, 0.8392], ["Si", 0.7127, 0.3444, 0.6817], ["Si", 0.0383, 0.2338, 0.4649], ["O", 0.9693, 0.8098, 0.3867], ["O", 0.7522, 0.2784, 0.6361], ["Si", 0.965, 0.6494, 0.706], ["O", 0.4382, 0.4624, 0.6322], ["O", 0.3657, 0.0173, 0.5685], ["O", 0.2971, 0.5319, 0.5673], ["O", 0.7818, 0.2147, 0.3689], ["O", 0.792, 0.5064, 0.2115], ["O", 0.1164, 0.6642, 0.6919], ["O", 0.2032, 0.9757, 0.7125], ["O", 0.4185, 0.7604, 0.3437], ["Si", 0.0718, 0.5529, 0.2724], ["Si", 0.2122, 0.5129, 0.5169], ["Si", 0.9421, 0.5242, 0.493], ["O", 0.8792, 0.3751, 0.4628], ["O", 0.55, 0.9529, 0.6021], ["Si", 0.827, 0.2328, 0.7529], ["Si", 0.8493, 0.2826, 0.3176], ["O", 0.3579, 0.821, 0.4316], ["O", 0.9874, 0.8113, 0.844], ["Ga", 0.8059, 0.8341, 0.3825], ["Si", 0.9705, 0.1, 0.319], ["Si", 0.7587, 0.2153, 0.4787], ["O", 0.9468, 0.6418, 0.4557], ["Si", 0.2485, 0.9895, 0.7696], ["O", 0.9587, 0.3867, 0.7684], ["O", 0.2629, 0.4852, 0.3472], ["Ga", 0.7544, 0.9182, 0.4909], ["O", 0.9845, 0.9962, 0.2808], ["Si", 0.0429, 0.7207, 0.812], ["H", 0.2741, 0.2258, 0.2397], ["H", 0.7318, 0.4378, 0.2362], ["H", 0.8665, 0.482, 0.2047], ["H", 0.0815, 0.4905, 0.1933], ["H", 0.1726, 0.0117, 0.9124], ["H", 0.7312, 0.0024, 0.9065], ["H", 0.2487, 0.4576, 0.7972], ["H", 0.4799, 0.143, 0.752]]}, "structure_after_r2scan": {"lattice_angstrom": [[10.97, 0.0, 0.0], [-5.485, 9.5, 0.0], [0.0, 0.0, 27.374]], "sites_fractional": [["W", 0.1352, 0.6442, 0.0547], ["S", 0.8022, 0.3106, 0.9971], ["S", 0.8017, 0.3105, 0.1119], ["W", 0.3027, 0.9774, 0.0549], ["S", 0.9688, 0.6442, 0.9973], ["S", 0.9683, 0.6434, 0.1119], ["W", 0.136, 0.1449, 0.0544], ["S", 0.8028, 0.8111, 0.9973], ["S", 0.8017, 0.8101, 0.1121], ["W", 0.3026, 0.4774, 0.0543], ["S", 0.9691, 0.1439, 0.9973], ["S", 0.9693, 0.1438, 0.1121], ["W", 0.4684, 0.8103, 0.0547], ["S", 0.1349, 0.4772, 0.9973], ["S", 0.1356, 0.477, 0.1117], ["W", 0.4682, 0.3105, 0.0541], ["S", 0.1354, 0.9764, 0.998], ["S", 0.1361, 0.9787, 0.1115], ["W", 0.6353, 0.6442, 0.0544], ["S", 0.3018, 0.3107, 0.9967], ["S", 0.3028, 0.3115, 0.1116], ["W", 0.8025, 0.9773, 0.0547], ["S", 0.4688, 0.6444, 0.9971], ["S", 0.4688, 0.6437, 0.1119], ["W", 0.6355, 0.1441, 0.0545], ["S", 0.3019, 0.8105, 0.9974], ["S", 0.302, 0.8105, 0.1122], ["W", 0.802, 0.4771, 0.0545], ["S", 0.4685, 0.1434, 0.9971], ["S", 0.4692, 0.1449, 0.1119], ["W", 0.9685, 0.8102, 0.0549], ["S", 0.6355, 0.4775, 0.997], ["S", 0.6342, 0.4769, 0.1113], ["W", 0.9682, 0.31, 0.0546], ["S", 0.6353, 0.9768, 0.9975], ["S", 0.6355, 0.9774, 0.1119], ["Si", 0.0793, 0.002, 0.8423], ["O", 0.1023, 0.5682, 0.5148], ["Si", 0.6703, 0.3727, 0.5329], ["Si", 0.0833, 0.9442, 0.6702], ["O", 0.4126, 0.822, 0.5258], ["O", 0.0174, 0.3307, 0.8508], ["O", 0.0212, 0.8366, 0.2056], ["O", 0.223, 0.1259, 0.538], ["O", 0.1197, 0.3423, 0.5109], ["Si", 0.1978, 0.0724, 0.482], ["Ga", 0.4664, 0.301, 0.4338], ["O", 0.3352, 0.5944, 0.4766], ["O", 0.833, 0.5078, 0.5359], ["O", 0.2164, 0.8459, 0.7882], ["O", 0.1297, 0.9503, 0.6137], ["Si", 0.0725, 0.467, 0.8142], ["O", 0.9035, 0.1823, 0.295], ["Si", 0.3988, 0.5752, 0.6175], ["O", 0.7073, 0.2417, 0.5335], ["O", 0.3512, 0.3581, 0.4079], ["O", 0.1808, 0.7481, 0.362], ["Si", 0.2168, 0.3433, 0.3799], ["Si", 0.4299, 0.7669, 0.4729], ["Si", 0.2662, 0.0693, 0.5854], ["Si", 0.9033, 0.1624, 0.8458], ["O", 0.9668, 0.0569, 0.841], ["O", 0.8198, 0.5275, 0.365], ["Si", 0.4865, 0.3446, 0.6277], ["O", 0.2703, 0.7724, 0.6093], ["O", 0.1749, 0.0593, 0.7933], ["O", 0.137, 0.2135, 0.3411], ["O", 0.5931, 0.8238, 0.4596], ["Ga", 0.0973, 0.0059, 0.232], ["O", 0.2385, 0.5365, 0.8031], ["O", 0.1704, 0.0729, 0.8914], ["Ga", 0.9958, 0.6702, 0.356], ["O", 0.2363, 0.6108, 0.2739], ["O", 0.9991, 0.4377, 0.3214], ["O", 0.9547, 0.6716, 0.7638], ["O", 0.5771, 0.2924, 0.3807], ["O", 0.2561, 0.156, 0.2148], ["O", 0.3468, 0.1939, 0.6239], ["O", 0.8642, 0.1367, 0.4805], ["Si", 0.3517, 0.616, 0.3139], ["O", 0.4359, 0.9988, 0.3602], ["O", 0.8047, 0.1223, 0.894], ["O", 0.7512, 0.9166, 0.5564], ["O", 0.585, 0.376, 0.5801], ["O", 0.7584, 0.9497, 0.651], ["Si", 0.3996, 0.888, 0.5765], ["O", 0.0232, 0.0496, 0.6791], ["O", 0.5677, 0.3401, 0.6766], ["Ga", 0.9268, 0.332, 0.6183], ["O", 0.7522, 0.711, 0.2696], ["O", 0.107, 0.9007, 0.4802], ["O", 0.8772, 0.0091, 0.3667], ["Ga", 0.8935, 0.6997, 0.2426], ["O", 0.0008, 0.472, 0.2235], ["Si", 0.1856, 0.6348, 0.6439], ["O", 0.4763, 0.6053, 0.2858], ["O", 0.3369, 0.1232, 0.4512], ["O", 0.0831, 0.1143, 0.462], ["O", 0.5496, 0.7157, 0.6101], ["Si", 0.654, 0.884, 0.6043], ["Si", 0.9722, 0.7969, 0.449], ["O", 0.9619, 0.1914, 0.6132], ["O", 0.6555, 0.684, 0.3605], ["Si", 0.6225, 0.6192, 0.3059], ["O", 0.7336, 0.3173, 0.3], ["O", 0.0878, 0.3226, 0.4166], ["Si", 0.6846, 0.4018, 0.3389], ["O", 0.7173, 0.2651, 0.7318], ["Si", 0.9085, 0.0904, 0.6611], ["O", 0.837, 0.5143, 0.6878], ["Ga", 0.5964, 0.1272, 0.388], ["O", 0.5944, 0.3783, 0.4834], ["O", 0.8117, 0.1437, 0.7964], ["O", 0.0061, 0.6559, 0.2849], ["O", 0.6233, 0.1139, 0.4523], ["O", 0.8399, 0.8298, 0.4561], ["O", 0.9595, 0.7847, 0.6796], ["O", 0.303, 0.5917, 0.6597], ["O", 0.4281, 0.0981, 0.7714], ["O", 0.8976, 0.1878, 0.7041], ["O", 0.5996, 0.4588, 0.3063], ["O", 0.058, 0.5092, 0.614], ["Si", 0.3461, 0.8344, 0.3745], ["O", 0.0569, 0.5984, 0.8357], ["Si", 0.7194, 0.3518, 0.6827], ["Si", 0.0408, 0.2341, 0.4667], ["O", 0.9722, 0.8098, 0.3884], ["O", 0.7544, 0.2869, 0.6358], ["Si", 0.9691, 0.6579, 0.7057], ["O", 0.4348, 0.4566, 0.6338], ["O", 0.3679, 0.0134, 0.5661], ["O", 0.3028, 0.5336, 0.5683], ["O", 0.7848, 0.2109, 0.3735], ["O", 0.7899, 0.5134, 0.2125], ["O", 0.118, 0.6676, 0.6913], ["O", 0.2144, 0.9834, 0.7066], ["O", 0.42, 0.7614, 0.3433], ["Si", 0.0689, 0.5469, 0.2762], ["Si", 0.2163, 0.5122, 0.5182], ["Si", 0.9472, 0.5256, 0.4945], ["O", 0.883, 0.3759, 0.4647], ["O", 0.5508, 0.9509, 0.6035], ["Si", 0.8488, 0.2465, 0.7498], ["Si", 0.854, 0.2818, 0.3226], ["O", 0.36, 0.8175, 0.4324], ["O", 0.0156, 0.8293, 0.8436], ["Ga", 0.8071, 0.8317, 0.3843], ["Si", 0.9781, 0.1008, 0.322], ["Si", 0.7627, 0.2164, 0.481], ["O", 0.9532, 0.6431, 0.4569], ["Si", 0.2625, 0.999, 0.7634], ["O", 0.9778, 0.4018, 0.7647], ["O", 0.2669, 0.4868, 0.3501], ["Ga", 0.7557, 0.9171, 0.492], ["O", 0.9941, 0.0002, 0.2829], ["Si", 0.0613, 0.7348, 0.8096], ["H", 0.2859, 0.2293, 0.2391], ["H", 0.7072, 0.4516, 0.2317], ["H", 0.8518, 0.471, 0.2115], ["H", 0.0601, 0.467, 0.1983], ["H", 0.2269, 0.036, 0.9041], ["H", 0.736, 0.025, 0.8989], ["H", 0.2715, 0.4858, 0.7838], ["H", 0.4978, 0.1475, 0.7467]]}, "definitions": "The barrier for holes is the channel's valence edge less the insulator's, and that for electrons is the insulator's conduction edge less the channel's. By our own rule, the glass's valence edge passes over one filled level for every 20 anions, which in oxides usually puts it 0.2 to 0.7 eV under the highest, and with nitrogen can put it further. Its conduction edge passes over up to as many empty levels that are spread over fewer than ten atoms.", "run_times": ["r²SCAN and HSE06 on the channel in our DFT code, 2 runs (3 to 12 atoms): 22 to 28 s each on 16 vCPUs (AMD EPYC, Intel Xeon).", "melt, quench and vibrations of the glass with PET-MAD, 6 runs (116 atoms): 928 to 2,333 s each on 4 vCPUs (AMD EPYC, Intel Xeon).", "r²SCAN relaxation of the glass in our DFT code, 6 runs (116 atoms): 116 to 770 s each on 16 vCPUs (AMD EPYC, Intel Xeon).", "levels of the glass in our DFT code, once with HSE06 and twice with dielectric-dependent PBE0, 6 runs (116 atoms): 387 to 1,150 s each on 16 vCPUs (AMD EPYC, Intel Xeon).", "melt and quench of the film with PET-MAD, 16 runs (128 atoms): 1,965 to 2,548 s each on 4 vCPUs (AMD EPYC).", "relaxation of the sheet on the film with PET-MAD and D3, 16 runs (164 atoms): 379 to 715 s each on 4 vCPUs (AMD EPYC).", "r²SCAN+rVV10 relaxation of the stack in our DFT code, 16 runs (164 atoms): 47 to 336 s each on 16 vCPUs (AMD EPYC, Intel Xeon)."]}